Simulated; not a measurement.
{"formula": "Ti2Co3Si", "space_group": "P6_3/mmc", "property": "shifts of the vibrations at Γ with pressure", "method": {"name": "harmonic modes at Γ, from force constants by displacements in r²SCAN, in cells with 2% less and more volume, with the shape and atoms relaxed, in the same magnetic order", "program": "The DFT code, with our own scripts for the modes and their slopes", "known_error": "In our only test on a metal, Sb, the slope was nearly twice the measured one, while in 14 insulators without moments, half of 62 measured slopes, all under 10 cm⁻¹ per GPa, were met within 0.4."}, "notes": ["A Grüneisen parameter is −d ln ν/d ln V, and a slope is that times the frequency over the bulk modulus, both at zero pressure and 0 K.", "In our tests, two codes' Grüneisen parameters differed by up to 0.15 for lines above 170 cm⁻¹, and mostly by up to 0.4 for those from 90 to 150, and none under 90 was compared. For a line near 90 cm⁻¹ that pressure softens fast, they were −5.9 and −4.4.", "In our tests on 20 non-magnetic metals in r²SCAN, 1.5 times the k-points along each axis changed the highest line's Grüneisen parameter by 3% or less in 18, and by 10 and 14% in the other two.", "The k-points can move a metal's low modes far: in our tests a denser mesh raised one by half in one metal, and made a large imaginary one real in another.", "The remaining notes are on the crystal's structure and ground state.", "r²SCAN puts the magnetic metals Cr, Fe and Co too low in energy beside many of their compounds, so one that has been made can seem unstable, most of all where that element is among its competing phases."], "caution": "Some of these results are doubtful; see the notes after them.", "structure": {"cell": {"a": 4.785, "c": 7.295}, "sites": [["Ti", "4f", "1/3", "2/3", 0.061], ["Co", "6h", 0.8291, 0.6582, 0.25], ["Si", "2a", 0, 0, 0]], "relaxed_in": "r²SCAN", "starting_structure": "a calculated one from the Open Quantum Materials Database"}, "values": {"highest_mode_slope_cm-1_per_GPa": 4.9, "highest_mode_gruneisen_parameter": 2.19, "least_gruneisen_parameter_of_modes_from_50_cm-1": null, "modes": [{"frequency_cm-1": 86, "symmetry": "A2g", "allowed_in": "neither Raman nor infrared", "gruneisen_parameter": null, "slope_cm-1_per_GPa": null, "kinetic_energy_and_motion": "Co 100%"}, {"frequency_cm-1": 101, "symmetry": "B1u", "allowed_in": "neither Raman nor infrared", "gruneisen_parameter": null, "slope_cm-1_per_GPa": null, "kinetic_energy_and_motion": "Co 100%"}, {"frequency_cm-1": 107, "symmetry": "E2u", "allowed_in": "neither Raman nor infrared", "gruneisen_parameter": 1.9, "slope_cm-1_per_GPa": 1.0, "kinetic_energy_and_motion": "Ti 61%, Co 24%"}, {"frequency_cm-1": 127, "symmetry": "E2g", "allowed_in": "Raman", "gruneisen_parameter": 1.7, "slope_cm-1_per_GPa": 1.0, "kinetic_energy_and_motion": "Co 99%"}, {"frequency_cm-1": 129, "symmetry": "B1g", "allowed_in": "neither Raman nor infrared", "gruneisen_parameter": 3.5, "slope_cm-1_per_GPa": 2.1, "kinetic_energy_and_motion": "Ti 100%"}, {"frequency_cm-1": 160, "symmetry": "E1u", "allowed_in": "infrared", "gruneisen_parameter": 2.5, "slope_cm-1_per_GPa": 1.9, "kinetic_energy_and_motion": "Ti 58%, Co 39%"}, {"frequency_cm-1": 175, "symmetry": "E1g", "allowed_in": "Raman", "gruneisen_parameter": 2.18, "slope_cm-1_per_GPa": 1.8, "kinetic_energy_and_motion": "Co 100%"}, {"frequency_cm-1": 177, "symmetry": "E2u", "allowed_in": "neither Raman nor infrared", "gruneisen_parameter": 1.73, "slope_cm-1_per_GPa": 1.4, "kinetic_energy_and_motion": "Co 61%, Ti 35%"}, {"frequency_cm-1": 179, "symmetry": "A2u", "allowed_in": "infrared", "gruneisen_parameter": 3.48, "slope_cm-1_per_GPa": 2.9, "kinetic_energy_and_motion": "Ti 68%, Co 27%"}, {"frequency_cm-1": 213, "symmetry": "E2g", "allowed_in": "Raman", "gruneisen_parameter": 1.5, "slope_cm-1_per_GPa": 1.5, "kinetic_energy_and_motion": "Ti 89%"}, {"frequency_cm-1": 218, "symmetry": "E1g", "allowed_in": "Raman", "gruneisen_parameter": 1.94, "slope_cm-1_per_GPa": 2.0, "kinetic_energy_and_motion": "Ti 100%"}, {"frequency_cm-1": 228, "symmetry": "B2u", "allowed_in": "neither Raman nor infrared", "gruneisen_parameter": 3.08, "slope_cm-1_per_GPa": 3.3, "kinetic_energy_and_motion": "Ti 68%, Co 22%"}, {"frequency_cm-1": 233, "symmetry": "A1g", "allowed_in": "Raman", "gruneisen_parameter": 2.14, "slope_cm-1_per_GPa": 2.3, "kinetic_energy_and_motion": "Ti 99%"}, {"frequency_cm-1": 235, "symmetry": "B1g", "allowed_in": "neither Raman nor infrared", "gruneisen_parameter": 1.91, "slope_cm-1_per_GPa": 2.1, "kinetic_energy_and_motion": "Co 100%"}, {"frequency_cm-1": 261, "symmetry": "E1u", "allowed_in": "infrared", "gruneisen_parameter": 1.85, "slope_cm-1_per_GPa": 2.2, "kinetic_energy_and_motion": "Co 64%, Si 31%"}, {"frequency_cm-1": 285, "symmetry": "E2g", "allowed_in": "Raman", "gruneisen_parameter": 2.24, "slope_cm-1_per_GPa": 3.0, "kinetic_energy_and_motion": "Co 89%"}, {"frequency_cm-1": 329, "symmetry": "B2u", "allowed_in": "neither Raman nor infrared", "gruneisen_parameter": 2.43, "slope_cm-1_per_GPa": 3.7, "kinetic_energy_and_motion": "Co 45%, Ti 32%, Si 24%"}, {"frequency_cm-1": 343, "symmetry": "E1u", "allowed_in": "infrared", "gruneisen_parameter": 2.01, "slope_cm-1_per_GPa": 3.2, "kinetic_energy_and_motion": "Si 58%, Co 38%; stretches Co–Si"}, {"frequency_cm-1": 345, "symmetry": "E2u", "allowed_in": "neither Raman nor infrared", "gruneisen_parameter": 1.83, "slope_cm-1_per_GPa": 3.0, "kinetic_energy_and_motion": "Si 82%; stretches Co–Si"}, {"frequency_cm-1": 371, "symmetry": "A1g", "allowed_in": "Raman", "gruneisen_parameter": 2.09, "slope_cm-1_per_GPa": 3.6, "kinetic_energy_and_motion": "Co 99%"}, {"frequency_cm-1": 459, "symmetry": "A2u", "allowed_in": "infrared", "gruneisen_parameter": 1.79, "slope_cm-1_per_GPa": 3.8, "kinetic_energy_and_motion": "Si 86%; stretches Co–Si"}, {"frequency_cm-1": 477, "symmetry": "B2u", "allowed_in": "neither Raman nor infrared", "gruneisen_parameter": 2.19, "slope_cm-1_per_GPa": 4.9, "kinetic_energy_and_motion": "Si 66%, Co 33%; stretches Co–Si"}], "bulk_modulus_GPa": 214, "percent_change_of_axes_for_1_percent_of_volume": {"a": 0.32, "c": 0.35}}, "ground_state": {"method": "r²SCAN", "program": "dft", "energy_above_hull_meV_per_atom": 94, "magnetic_order": "ferromagnetic", "kind_of_order_is_decided_in_this_method": false}, "notes_on_the_results": {"notes": ["The moments nearly vanish within this range of volume, which may be part of what moves the lines.", "The lines at 86 and 101 cm⁻¹ move too unevenly on the two sides to have a single slope. Squeezing and stretching give Grüneisen parameters of 0.57 and −2.52 at 86 cm⁻¹; 0.43 and −1.74 at 101 cm⁻¹. Any other figure for such a line is the mean of the two sides', and counts as no value.", "If it's really a metal, free electrons largely hide the infrared lines.", "Its stability wasn't tested further by a spectrum from frozen waves.", "The remaining notes are on the crystal's structure and ground state.", "The magnetic order is undecided, since the lowest states are too close to rank with confidence. DFT often gives a metal weak moments that the real one lacks, so this one's may not be real."]}, "run_times": {"this_property": ["r²SCAN relaxation in a fixed cell, 6 runs (12 atoms, 847 k-points, spin-polarised): from 18 s to 2.1 min (both of those: 3 steps) on 16 vCPUs, summing to 4.0 min.", "r²SCAN finite-difference Γ-point phonons with their ground state, 3 runs (12 atoms, 847 k-points): from 2.2 min to 35 min (spin-polarised) on 16 vCPUs, summing to 55 min.", "Together these used 16 vCPU-hours."]}}